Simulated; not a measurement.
{"formula": "Ba3Ru2O9", "space_group": "R-3c", "property": "relaxed structure and formation energy", "method": {"name": "r²SCAN", "program": "dft", "known_error": "On oxides and halides in our tests, it missed measured formation enthalpies by 0.07 eV per atom and volumes by 1% on average. Its competing phases and elements may have used one too. Put on one zero, their energies agreed within 0.13 meV per atom in nine of ten, but about one magnetic run in fifty ended in another state."}, "notes": ["A learned potential took the relaxation's first steps, and DFT finished it. No distortion of lower symmetry was looked for, except any that an order of spins or orbitals brings, so the crystal may be unstable against one.", "The hull is built from a list of measured and predicted phases of these elements, in the same method. Most of those were relaxed by a learned potential and then loosely by DFT, which in a few left the potential's cell as it was.", "In our tests the cohesive energies of 22 transition metals missed by 0.4 eV per atom on average, and a compound carries its elements' errors in proportion.", "The states at the Fermi level are averaged over about 0.1 eV.", "A label such as O1 counts that element's sites, in the structure's order.", "The formation energy is relative to bcc Ba, hcp Ru and O₂ molecules.", "Our list of phases has no other structure of this formula, so none was compared.", "Without a U, r²SCAN can turn an insulating oxide or halide with moments into a metal.", "The calculation leaves out spin–orbit coupling, which is strong on Ru, and can change or remove the moments, and with them the order and any gap.", "r²SCAN can give a metal moments that are too large, or that the real one lacks, and can choose the wrong order."], "caution": "Some of these results are doubtful; see the notes after them.", "values": {"formation_energy_eV_per_atom": -2.036, "energy_above_hull_meV_per_atom": 0, "cohesive_energy_eV_per_atom": 5.2, "band_gap_eV": 0.0, "states_at_fermi_level_per_eV_per_atom": 0.48, "unenhanced_sommerfeld_coefficient_mJ_per_K2_per_mol_of_atoms": 1.13, "density_g_per_cm3": 6.26, "volume_Å3_per_atom": 14.36, "magnetic_order": "ferromagnetic", "kind_of_order_is_decided_in_this_method": true, "net_moment_μB_per_formula_unit": 4.0, "dimensions_of_bonding": 3, "is_polar": false, "nearest_neighbours_Å": {"Ru–O": 1.82, "Ba–O": 2.84}, "neighbours": {"Ba": "12 O at 2.84 to 2.97 Å [BaO₁₂ anticuboctahedron]", "Ru": "6 O (3 at 1.82 and 3 at 2.05 Å) [RuO₆ octahedron, uneven bonds, angles 77 to 101°]", "O1": "2 Ru at 2.05 Å (88° apart) and 4 Ba (2 at 2.89 and 2 at 2.97 Å)", "O2": "1 Ru at 1.82 Å and 4 Ba at 2.84 to 2.93 Å"}, "shortest_distances_of_other_pairs_Å": {"Ru–Ru": 2.85, "Ba–Ru": 3.46}, "lowest_mixture_of_other_formulas": [{"formula": "Ba4Ru3O12", "space_group": "R-3m", "share_of_atoms": 0.775, "formation_energy_eV_per_atom": -2.063, "structure_is_from": "our own calculations"}, {"formula": "Ba5Ru2O9(O2)", "space_group": "C2/c", "share_of_atoms": 0.184, "formation_energy_eV_per_atom": -2.271, "structure_is_from": "the Materials Project"}, {"formula": "O2", "space_group": "C2/m", "share_of_atoms": 0.041, "formation_energy_eV_per_atom": -0.028, "structure_is_from": "the Materials Project"}], "energy_above_that_mixture_meV_per_atom": -18}, "structure": {"cell": {"a": 10.013, "c": 13.894}, "sites": [["Ba", "18e", 0.3329, 0, 0.25], ["Ru", "12c", 0, 0, 0.1476], ["O", "18e", 0.853, 0, 0.25], ["O", "36f", 0.0003, 0.1613, 0.4126]], "relaxed_in": "r²SCAN", "before_relaxation": {"source": "a calculated one from the Alexandria database", "space_group": "R-3c", "cell": {"a": 10.142, "c": 14.166}, "sites": [["Ba", "18e", 0.3322, 0, 0.25], ["Ru", "12c", 0, 0, 0.1482], ["O", "18e", 0.8527, 0, 0.25], ["O", "36f", 0.0004, 0.162, 0.4118]]}}, "notes_on_the_results": {"notes": ["Through its 12 O, Ba shares faces with 8 Ba and 4 Ru, and corners with 6 Ba and 4 Ru. Through its 6 O, Ru shares faces with 6 Ba and 1 Ru, and corners with 6 Ba.", "The relaxed crystal is itself among the listed phases, one from Alexandria.", "The Ru ions lie on a symmetry axis and, by a rough count from the net moment, may have their d level partly filled. Uniform strains that split it led to no clearly lower state, but no run started from a Jahn–Teller distortion that alternates from ion to ion. So r²SCAN could have missed a gap that needs such a distortion, or an order of the orbitals or charges."]}, "run_times": {"relaxation_and_ground_state": ["The learned potential PET-MAD, first guess at the structure, which DFT may not use (28 atoms): 15 s on 4 vCPUs (AMD EPYC).", "r²SCAN single point, 3 runs (spin-polarised): from 5 s (28 atoms, 3×3×3 k-mesh) to 57 s (56 atoms, 64 k-points, light settings) on 16 vCPUs (AMD EPYC), summing to 92 s.", "r²SCAN single point, 17 runs: from 12 s (28 atoms, 80 k-points, light settings) to 2.6 min (28 atoms, 54 k-points, spin-polarised, light settings) on 4 vCPUs, summing to 18 min.", "r²SCAN single point, 2 runs (spin-polarised): 4 s (56 atoms, 40 k-points, light settings) and 4 s (28 atoms, 108 k-points) on one H100 GPU.", "r²SCAN relaxation (28 atoms, 108 k-points, spin-polarised, 7 steps): 5 s on one H100 GPU.", "r²SCAN relaxation, 2 runs (spin-polarised, 14 steps): 79 s (28 atoms, 48 k-points) and 5.7 min (56 atoms, 54 k-points) on 16 vCPUs (AMD EPYC).", "r²SCAN single point with band energies (28 atoms, 256 k-points, bands at 101 k-points, spin-polarised): 4 s on one H100 GPU.", "r²SCAN single point with band energies (28 atoms, 256 k-points, bands at 25 k-points, spin-polarised): 98 s on 4 vCPUs (Intel Xeon Gold 6455B).", "Together these used 3.6 vCPU-hours and 17 s of an H100."]}}